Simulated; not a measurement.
{"formula": "BaMg2PtGa", "space_group": "I4mm", "property": "plasma frequency and Fermi velocity", "method": {"name": "r²SCAN", "program": "The DFT code and BoltzTraP2 26.3.1", "known_error": "In our tests on 28 metals, its plasma frequencies missed the measured ones by 13% in the median and were mostly too high, most of all in the magnets Fe and FeSn, at 1.7 and 2.6 times the measured."}, "notes": ["BoltzTraP2 interpolated the bands from 387 irreducible k-points. The sums over the Fermi surface are at 300 K, without spin–orbit coupling. The plasma frequency is Drude's, unscreened. All electrons are taken to have one mean free path λ, which isn't calculated. Correlations that make electrons heavier are left out."], "structure": {"cell": {"a": 4.564, "c": 11.682}, "sites": [["Ba", "2a", 0, 0, 0], ["Mg", "4b", 0, 0.5, 0.2431], ["Pt", "2a", 0, 0, 0.6111], ["Ga", "2a", 0, 0, 0.3923]], "relaxed_in": "r²SCAN", "starting_structure": "a calculated one from the Open Quantum Materials Database"}, "values": {"plasma_frequency_eV": 4.32, "rms_fermi_velocity_1e5_m_per_s": 4.58, "resistivity_times_mean_free_path_1e-16_ohm_m2": 14.5, "lowest_plasma_frequency_eV": 4.17, "highest_plasma_frequency_eV": 4.6, "resistivity_times_mean_free_path_along_best_axis_1e-16_ohm_m2": 13.6, "resistivity_times_mean_free_path_along_worst_axis_1e-16_ohm_m2": 16.7}, "ground_state": {"method": "r²SCAN", "program": "dft", "energy_above_hull_meV_per_atom": 76, "magnetic_order": "none"}, "notes_on_the_results": {"notes": ["The plasma frequency is 4.17 eV in the ab plane and 4.60 along c, with a root mean square of 4.32. On their own k-mesh, these sums have 0.83 states per eV and atom at the Fermi level.", "The resistivity times λ is 13.6 × 10⁻¹⁶ Ω m² in the ab plane and 16.7 along c, with a harmonic mean of 14.5."]}, "run_times": {"this_property": ["r²SCAN single point with band energies, 4 runs (5 atoms, 400 k-points): from 16 s (bands at 65 k-points) to 35 s (bands at 320 k-points) on 4 vCPUs (AMD EPYC), summing to 1.8 min.", "r²SCAN single point with band energies (5 atoms, 400 k-points, bands at 387 k-points): 9 s on 16 vCPUs (AMD EPYC).", "BoltzTraP2, band interpolation and Boltzmann transport, 3 runs (5 atoms, 5 bands): from 8 s (65 irreducible k-points) to 11 s (387 irreducible k-points) on 4 vCPUs (AMD EPYC), summing to 28 s.", "Together these used 11 vCPU-minutes."]}}